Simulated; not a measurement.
{"formula": "CeAg2TeO6", "space_group": "R-3", "property": "relaxed structure and formation energy", "method": {"name": "r²SCAN", "program": "dft", "known_error": "On oxides and halides in our tests, it missed measured formation enthalpies by 0.07 eV per atom and volumes by 1% on average. Its competing phases and elements may have used any of our builds. Put on one zero, their energies agreed within 0.13 meV per atom in nine of ten, but about one magnetic run in fifty ended in another state."}, "notes": ["A learned potential took the relaxation's first steps, and DFT finished it. No distortion of lower symmetry was looked for, except any that an order of spins or orbitals brings, so the crystal may be unstable against one.", "The values with spin–orbit coupling rest on a further run, with no atom moved. All the others leave it out.", "The hull is built from a list of measured and predicted phases of these elements, in the same method. Most of those were relaxed by a learned potential and then loosely by DFT, which in a few left the potential's cell as it was.", "In our tests the cohesive energies of 22 transition metals missed by 0.4 eV per atom on average, and a compound carries its elements' errors in proportion.", "Through its 9 O, Ag shares faces with 1 Ce and 1 Te, edges with 6 Ag, 3 Ce and 3 Te, and corners with 6 Ag. Through its 6 O, Ce shares faces with 2 Ag, edges with 6 Ag, and corners with 6 Te. Through its 6 O, Te shares faces with 2 Ag, edges with 6 Ag, and corners with 6 Ce.", "The formation energy is relative to fcc Ag, fcc Ce, trigonal Te and O₂ molecules.", "Our list of phases has no other structure of this formula, so none was compared.", "r²SCAN puts Cu's and Ag's filled d levels too high, so such a compound's gap is typically 0.8 to 1.5 eV too narrow, and can close.", "With spin–orbit coupling a gap in r²SCAN is usually too narrow, so it needn't be nearer the real one than the gap without."], "values": {"formation_energy_eV_per_atom": -1.589, "energy_above_hull_meV_per_atom": 2, "cohesive_energy_eV_per_atom": 4.49, "band_gap_eV": 1.34, "gap_is_direct": false, "least_direct_gap_eV": 1.36, "density_g_per_cm3": 7.21, "volume_Å3_per_atom": 13.35, "magnetic_order": "none", "formation_energy_with_spin_orbit_eV_per_atom": -1.582, "band_gap_with_spin_orbit_eV": 1.21, "least_direct_gap_with_spin_orbit_eV": 1.21, "dimensions_of_bonding": 3, "is_polar": false, "nearest_neighbours_Å": {"Te–O": 1.93, "Ce–O": 2.26, "Ag–O": 2.33}, "neighbours": {"Ag": "9 O (3 at 2.33 and 6 at 2.95 Å) [3 more O at 3.36 Å]", "Ce": "6 O at 2.26 Å [CeO₆ octahedron]", "Te": "6 O at 1.93 Å [TeO₆ octahedron]", "O": "1 Te at 1.93 Å, 1 Ce at 2.26 Å and 3 Ag (1 at 2.33 and 2 at 2.95 Å)"}, "shortest_distances_of_other_pairs_Å": {"Ag–Ce": 3.49}, "lowest_mixture_of_other_formulas": [{"formula": "Ag2TeO4", "space_group": "C2/c", "share_of_atoms": 0.7, "formation_energy_eV_per_atom": -0.679, "structure_is_from": "the Materials Project"}, {"formula": "CeO2", "space_group": "Fm-3m", "share_of_atoms": 0.3, "formation_energy_eV_per_atom": -3.718, "structure_is_from": "the Materials Project"}], "energy_above_that_mixture_meV_per_atom": 2}, "structure": {"cell": {"a": 5.677, "c": 14.349}, "sites": [["Ag", "6c", 0, 0, 0.2492], ["Ce", "3a", 0, 0, 0], ["Te", "3b", 0, 0, 0.5], ["O", "18f", 0.0297, 0.4235, 0.2441]], "relaxed_in": "r²SCAN", "before_relaxation": {"source": "a calculated one from the Alexandria database", "space_group": "R-3", "cell": {"a": 5.729, "c": 14.557}, "sites": [["Ag", "6c", 0, 0, 0.2486], ["Ce", "3a", 0, 0, 0], ["Te", "3b", 0, 0, 0.5], ["O", "18f", 0.0278, 0.4222, 0.2443]]}}, "notes_on_the_results": {"notes": ["The relaxed crystal is itself among the listed phases, one from Alexandria.", "No moments survive from a start with parallel spins.", "The band gap is indirect, from the zone-boundary point k = (0.5, 0, 0.5) to Γ. The least direct gap lies at Γ. Here k is in the reciprocal axes of the conventional cell."]}, "run_times": {"relaxation_and_ground_state": ["The learned potential PET-MAD, first guess at the structure, which DFT may not use (10 atoms): 11 s on 4 vCPUs (AMD EPYC).", "r²SCAN single point, 3 runs (10 atoms): from 10 s (4×4×4 k-mesh) to 20 s (7×7×7 k-mesh) on 4 vCPUs (Intel Xeon), summing to 43 s.", "r²SCAN relaxation (10 atoms, 4×4×4 k-mesh, 5 steps): 26 s on 4 vCPUs (Intel Xeon).", "r²SCAN single point with band energies, 2 runs (10 atoms, 4×4×4 k-mesh): 14 s (bands at 34 k-points) and 24 s (bands at 88 k-points) on 4 vCPUs (Intel Xeon).", "r²SCAN+SOC single point with band energies (10 atoms, 4×4×4 k-mesh, bands at 8 k-points): 22 s on 4 vCPUs (Intel Xeon).", "r²SCAN+SOC single point with band energies (10 atoms, 4×4×4 k-mesh, with a search for the band edges over many further k-points): 9 s on 16 vCPUs (Intel Xeon).", "Together these used 12 vCPU-minutes."]}}